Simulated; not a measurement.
{"formula": "C14H12N2O4", "space_group": "P-1", "property": "relaxed structure and formation energy", "method": {"name": "r²SCAN+rVV10", "program": "dft", "known_error": "On molecular and organic crystals with hydrogen in our tests, none with a Hubbard U, it put 14 formation energies 0.1 eV per atom below their measured enthalpies, and made volumes 5% too small, on average. Its competing phases and elements may have used any of our builds. Put on one zero, their energies agreed within 0.13 meV per atom in nine of ten, but about one magnetic run in fifty ended in another state."}, "notes": ["The hull is built from a list of measured and predicted phases of these elements, in the same method. Most of those were relaxed by a learned potential and then loosely by DFT, which in a few left the potential's cell as it was.", "The formation energy leaves out zero-point energy, which matters with so much hydrogen.", "The cohesive energy is relative to free atoms, and not to free molecules.", "An organic compound can lie far above the hull and still keep, since its bonds change only over high barriers.", "The groups are judged by their atoms' distances, and leave out bonds to metals.", "A label such as C1 counts that element's sites, in the structure's order.", "The formation energy is relative to graphite, H₂ molecules, O₂ molecules and N₂ molecules.", "Our list of phases has no other structure of this formula, so none was compared.", "In a crystal of molecules, the gap in r²SCAN+rVV10 was typically 35 to 45% narrower than by G₀W₀ in our tests."], "values": {"formation_energy_eV_per_atom": -0.259, "energy_above_hull_meV_per_atom": 216, "cohesive_energy_eV_per_atom": 5.16, "band_gap_eV": 3.11, "gap_is_direct": true, "least_direct_gap_eV": 3.11, "density_g_per_cm3": 1.57, "volume_Å3_per_atom": 9.02, "magnetic_order": "none", "covalent_groups_of_non_metals_per_formula_unit": {"C10H8N2": 1, "C4H4O4": 1}, "dimensions_of_bonding": 0, "is_polar": false, "nearest_neighbours_Å": {"H–O": 1.07, "C–H": 1.08, "C–O": 1.23, "C–C": 1.33, "C–N": 1.34}, "neighbours": {"C1 and C4": "1 H at 1.08 to 1.09 Å, 1 N at 1.34 Å and 1 C at 1.38 Å (N–C–C 123°)", "C2, C6 and C7": "1 H at 1.08 Å and 2 C at 1.33 to 1.48 Å (C–C–C 120 to 124°)", "C3": "2 O at 1.23 and 1.31 Å (124° apart) and 1 C at 1.48 Å", "C5": "3 C (2 at 1.40 and 1 at 1.48 Å)", "H1, H3, H4, H5 and H6": "1 C at 1.08 to 1.09 Å", "H2": "1 O at 1.07 Å, facing 1 N at 1.51 Å (O–H···N 179°)", "O1": "1 C at 1.23 Å", "O2": "1 H at 1.07 Å and 1 C at 1.31 Å", "N": "2 C at 1.34 Å (118° apart)"}, "lowest_mixture_of_other_formulas": [{"formula": "C", "share_of_atoms": 0.422}, {"formula": "(NH4)2CO3·H2O", "space_group": "Pnma", "share_of_atoms": 0.266, "formation_energy_eV_per_atom": -0.855, "structure_is_from": "OQMD"}, {"formula": "NH3·H2O", "space_group": "Pbca", "share_of_atoms": 0.219, "formation_energy_eV_per_atom": -0.675}, {"formula": "H2O", "space_group": "R-3", "share_of_atoms": 0.094, "formation_energy_eV_per_atom": -1.067, "structure_is_from": "the Materials Project"}], "energy_above_that_mixture_meV_per_atom": 216}, "measured": ["Measured at 150 K: a = 3.804 Å, b = 8.874 Å, c = 9.876 Å, α = 109.76°, β = 97.25° and γ = 96.81° (Bowes et al., Acta Crystallographica B, 2003; COD 2103836). The relaxed volume is 5.8% smaller. In the measured cell, the relaxed fractional coordinates put every atom but H within 0.06 Å of its measured place, and every H within 0.24 Å. A measured place of H is often rough, above all where it was found with X-rays, which hardly see H and put it too near the atom that it is bonded to.", "Measured: volume 9.58 Å³/atom (150 K, diffraction)."], "structure": {"cell": {"a": 3.745, "b": 8.785, "c": 9.513, "alpha": 108.91, "beta": 94.84, "gamma": 99.5}, "sites": [["C", "2i", 0.0572, 0.4972, 0.2109], ["C", "2i", 0.2217, 0.4302, 0.306], ["C", "2i", 0.237, 0.0551, 0.8459], ["C", "2i", 0.246, 0.758, 0.3829], ["C", "2i", 0.4109, 0.5331, 0.4471], ["C", "2i", 0.4162, 0.9656, 0.9293], ["C", "2i", 0.4207, 0.7012, 0.484], ["H", "2i", 0.0925, 0.5807, 0.8985], ["H", "2i", 0.1311, 0.2659, 0.8483], ["H", "2i", 0.1939, 0.2981, 0.2704], ["H", "2i", 0.2419, 0.8873, 0.4093], ["H", "2i", 0.3988, 0.8363, 0.8684], ["H", "2i", 0.4374, 0.2097, 0.4104], ["O", "2i", 0.063, 0.9806, 0.72], ["O", "2i", 0.2746, 0.2135, 0.9168], ["N", "2i", 0.0678, 0.6586, 0.2483]], "relaxed_in": "r²SCAN+rVV10", "before_relaxation": {"source": "a measured one from the Crystallography Open Database", "space_group": "P-1", "cell": {"a": 3.804, "b": 8.874, "c": 9.876, "alpha": 109.76, "beta": 97.25, "gamma": 96.81}, "sites": [["C", "2i", 0.0527, 0.4968, 0.2158], ["C", "2i", 0.2181, 0.4313, 0.3107], ["C", "2i", 0.2323, 0.0539, 0.8473], ["C", "2i", 0.2489, 0.7551, 0.3803], ["C", "2i", 0.4094, 0.5327, 0.447], ["C", "2i", 0.4145, 0.9657, 0.9322], ["C", "2i", 0.4234, 0.6991, 0.4809], ["H", "2i", 0.076, 0.5749, 0.877], ["H", "2i", 0.1607, 0.2529, 0.8618], ["H", "2i", 0.2006, 0.3168, 0.2825], ["H", "2i", 0.2594, 0.869, 0.4059], ["H", "2i", 0.4063, 0.8523, 0.885], ["H", "2i", 0.448, 0.2262, 0.4276], ["O", "2i", 0.0576, 0.98, 0.7253], ["O", "2i", 0.2741, 0.2118, 0.9151], ["N", "2i", 0.0669, 0.6571, 0.2494]]}}, "notes_on_the_results": {"notes": ["DFT reaches this structure both by itself and after a learned potential has taken the relaxation's first steps. No distortion of lower symmetry was looked for, except any that an order of spins or orbitals brings, so the crystal may be unstable against one.", "Its volume ends 6% smaller than in the measured structure from which it began. The calculation leaves out thermal and zero-point expansion.", "The strongest bonds, judged by their lengths, form separate C₁₀H₈N₂ and C₄H₄O₄ groups, and the shortest contact between those is H–N at 1.51 Å. Between atoms other than H it is O–N at 2.58 Å.", "No moments survive from a start with parallel spins.", "The band gap is direct, at the zone-boundary point k = (0, 0.5, 0). Here k is in the reciprocal axes of the conventional cell."]}, "run_times": {"relaxation_and_ground_state": ["The learned potential PET-MAD, first guess at the structure, which DFT may not use (32 atoms): 30 s on 4 vCPUs (AMD EPYC).", "r²SCAN+rVV10 single point, 2 runs (32 atoms, 36 k-points, spin-polarised): 9 s each on 16 vCPUs (AMD EPYC).", "r²SCAN+rVV10 relaxation, 5 runs (32 atoms): from 6 s (36 k-points, 2 steps) to 23 s (36 k-points, 17 steps) on 16 vCPUs (AMD EPYC), summing to 67 s.", "r²SCAN+rVV10 single point with band energies, 2 runs (32 atoms, 36 k-points): 6 s (bands at 7 k-points) and 9 s (bands at 100 k-points) on 16 vCPUs (AMD EPYC).", "Together these used 29 vCPU-minutes."]}}